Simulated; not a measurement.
{"formula": "Rb4CdV5O15Cl", "space_group": "P4", "property": "surface energy and band edges", "of": {"face": "(1 2 1)", "terminations": ["2 O (out of CdO2), with O at 0.65 Å, VO at 0.96 Å, O (out of VO) at 1.09 Å, O at 1.23 Å, 2 Rb at 1.43 Å, VO (out of VO2) at 1.62 Å, Cl at 1.77 Å, VO at 1.89 Å, RbVO at 2.05 Å, O at 2.16 Å and CdO2 at 3.30 Å beneath it as cut", "O, with O (out of VO2) at 0.86 Å, V (out of VO) at 1.36 Å, Rb at 1.64 Å, O at 2.01 Å, O at 2.23 Å, O at 2.34 Å, Cd (out of CdO2) at 2.45 Å and O at 3.30 Å beneath it as cut"]}, "method": {"name": "r²SCAN on a slab", "program": "dft"}, "notes": ["The cut isn't flat, but goes round some atoms.", "The slab's two sides differ, so its energy and stress are their means, and any pair of numbers is in the order of the terminations.", "The slab is bare and stoichiometric. A learned potential (PET-OMat) chose its cut.", "The remaining notes are on the crystal's structure and ground state.", "In our tests on thirteen oxides of pentavalent V, the gap in r²SCAN was from 13% narrower than the measured one to 30% wider, and more often wider."], "caution": "Some of these results are doubtful; see the notes after them.", "values": {"mean_surface_energy_J_per_m2": null, "ionisation_energy_eV": null, "electron_affinity_eV": null}, "structure": {"cell": {"a": 9.14, "c": 5.579}, "sites": [["Rb", "4d", 0.164, 0.325, 0], ["Cd", "1a", 0, 0, 0.5659], ["V", "1b", 0.5, 0.5, 0.5464], ["V", "4d", 0.1426, 0.6175, 0.5212], ["O", "1b", 0.5, 0.5, 0.2626], ["O", "2c", 0, 0.5, 0.6338], ["O", "4d", 0.1135, 0.7865, 0.624], ["O", "4d", 0.1415, 0.6155, 0.2285], ["O", "4d", 0.3097, 0.5529, 0.6354], ["Cl", "1a", 0, 0, 0.1016]], "relaxed_in": "r²SCAN", "starting_structure": "a measured one from the Crystallography Open Database", "slab": {"atoms": 156, "thickness_A": 19.8, "surface_cell": {"a": 10.71, "b": 14.08, "gamma": 110.3}}}, "ground_state": {"method": "r²SCAN", "program": "dft", "energy_above_hull_meV_per_atom": 0, "magnetic_order": "none"}, "notes_on_the_results": {"notes": ["Those differ slightly, which adds to the error of any difference between the runs, and can by itself fail a check.", "As cut, the slab has an electric field inside, from a polar cut or from charge that passes between its sides, and it wasn't relaxed. Another termination of this face needn't have one. Such a field tilts a slab's levels, and makes its energy depend on its thickness. So its figures are unreliable, and none is given as a value.", "The cut breaks 14.9 Rb–O (2.89 to 3.76 Å), 2.1 Cd–O (2.23 Å), 2.1 V–O (1.87 Å), 0.7 Cd–Cl (2.99 Å) and 0.7 Rb–Cl (3.37 Å) bonds per nm², for the two new faces together."], "on_the_method": {"known_error": "None applies, since it gives no value."}}, "run_times": {"this_property": ["The learned potential PET-OMat, first guess at the structure, which DFT may not use (26 atoms): 13 s on 4 vCPUs (AMD EPYC).", "The learned potential PET-OMat, screening and relaxations of candidate slabs, 6 runs (at most 128 atoms): from 2.4 min (1 face) to 13 min (12 faces) on 16 vCPUs, summing to 33 min.", "r²SCAN single point, 2 runs (78 atoms, cell with vacuum): 10 min (9 k-points) and 37 min (36 k-points) on 16 vCPUs (Intel Xeon).", "r²SCAN single point, 6 runs (26 atoms): from 37 s (45 k-points) to 82 s (42 k-points) on 4 vCPUs (Intel Xeon), summing to 5.9 min.", "r²SCAN single point, 22 runs: from 47 s (78 atoms, 12 k-points, cell with vacuum) to 40 min (156 atoms, 24 k-points, cell with vacuum) on 16 vCPUs, summing to 3.4 h.", "r²SCAN single point with band energies, 2 runs (26 atoms, bands at 1 k-point): 22 s (16 k-points) and 36 s (36 k-points) on 4 vCPUs (Intel Xeon).", "HSE06 single point with band energies (26 atoms, 36 k-points, bands at 4 k-points): 89 s on 16 vCPUs (Intel Xeon).", "Together these used 76 vCPU-hours.", "These runs were for 9 cuts of its faces together."]}}